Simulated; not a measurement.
{"step": "Ni(acac)2* → Ni(CH3C(O)CHC(CH2)O)(acac)* + H*", "abbreviations": {"acac": "acetylacetonate, C5H7O2"}, "face": "Ni₂Al₃(10-11)", "about": "Part of a network of reactions for the thermal atomic layer deposition of Ni2Al3 on itself. The slab was cut from the crystal at rev-vdW-DF2's lattice (a = 4.023, c = 4.895 Å), and is 8.5 Å thick, with its lowest 56% of atoms held and Al outermost. In rev-vdW-DF2 it had the lowest surface energy of 27 endings of 9 low-index faces that aren't polar, each in its smallest cell, at chemical potentials midway between those of the film's equilibria with its two neighbouring solids. In rev-vdW-DF2's tests of this slab with Cl, CO and an adatom, a finer k-mesh than the energies' moved an energy of adsorption by up to 0.01 eV (0.9%), a wider cell (where the site was the same) by 0.01 eV (0.9%), and more held layers by 0.04 eV (2.9%), where the percentages are of those energies' mean size.", "method": "Plane-wave PAW DFT in our DFT code. rev-vdW-DF2 made the structures and vibrations, from starts that learned potentials proposed, and r²SCAN+rVV10, optB88-vdW and RPBE are single points on those structures. optB88-vdW is close kin to rev-vdW-DF2, so their agreement shows little, and RPBE has no dispersion, so it binds large fragments too weakly. A star marks what is adsorbed. Each fragment is alone in its cell on a clean face, where a film that grows is crowded and rough. Energies are electronic, with no zero-point energy unless they say so. The slab is Al96Ni48, with its lowest 80 atoms held, in a cell of 1.93 nm² by 27.5 Å, with a dipole correction. Its k-mesh is 2×2 shifted for structures and 3×3 for energies, which are extrapolated from a Gaussian smearing of 0.2 eV. Each energy had a search for lower electronic states. rev-vdW-DF2's also tested for a magnet, and the other methods have spin only where it found one. Wavenumbers are with the slab held still, so by the reduced mass the stretch of a bond to one of its atoms is too low, by up to about half where that atom is much the lighter. Reactants and products are each at their lowest found, and apart, from runs that aren't among those timed here. For a metal complex that any cycle doses, a whole silane, H2, O2, O3 and N2O, that is only among the forms in which it lands from the gas. Free molecules and solids were relaxed in rev-vdW-DF2 too, in cells and meshes of their own, and each method has one cutoff for them and the slab. Atoms count as bonded within 1.22 times the sum of their covalent radii plus 0.1 Å, and hollows of different stacking aren't told apart.", "search": "The learned potential PET-MAD began 18 scans and 40 guesses with the bonds half made, and refined the lowest, which it also tried at 24 other places. Another learned potential climbed from 32 copies of the lowest tops. DFT tried 3 of the lowest paths, and a lower one may exist. Moves between sites and conformers are taken to be faster than the step. One calculator jumped between all these structures, which is the likely cause of any warning on its trajectory's energy.", "known_errors": ["Against 15 barriers of small molecules on Ru, Rh, Ir and NiAl, derived from measurements (three are those of functionals that match molecular beams, one of them RPBE), the mean absolute error was 0.41 eV (46% of the mean size) in rev-vdW-DF2, 0.50 (55%) in r²SCAN+rVV10, 0.35 (39%) in optB88-vdW and 0.16 (18%) in RPBE. On average rev-vdW-DF2 put the 7 from the gas 0.56 eV (77%) too low, the 5 splittings on the surface 0.29 eV (31%) too low and the 3 recombinations 0.28 eV (22%) too high. In rev-vdW-DF2, 29 differences between them of over 0.2 eV (0.87 on average) were 58% off, and 86% had the right sign. So rev-vdW-DF2 missed our pass mark (0.2 eV and 25%, with differences under 50% off and 85% right in sign). RPBE met it. Trends between faces are barely tested. No measured case had a halogen, a precursor or a large ligand, or was on Mo or a silicide.", "In all 26 whole reactions that were checked against tabulated enthalpies (of metal halides, carbonyls and RuO₄), all four methods put the way from the gaseous precursor to the film too far uphill, by a mean 1.6 to 1.9 eV a molecule (47% to 57% of the mean size). Their spread doesn't show this error, and how it's shared among the steps is unknown.", "A random 162 steps were searched again on PET-MAD alone, about three times as hard and from another seed. In rev-vdW-DF2 its top was over 0.1 eV lower (about 14% of a typical barrier) in 24, and that much higher in 11. Only 10 of the lower ones were converged saddles that lead to the products, and those were at most 0.5 eV lower.", "As a test of the program alone, VASP made r²SCAN+rVV10 single points on the same structures for 1099 steps of smaller fragments without spin. Its barriers differed from our DFT code's by a mean 0.004 eV (0.6% of their mean size), and by at most 0.03."], "outcome": "The top is a saddle that was converged on DFT's forces, with a negative curvature along its mode. DFT relaxations from its two sides gave the structures before and after it. Those could stop at 0.05 eV/Å, so either may be a shelf and no true minimum.", "top_above_the_reactants_eV": {"rev-vdW-DF2": 0.86, "r²SCAN+rVV10": 0.98, "optB88-vdW": 0.83, "RPBE": 0.98, "range": "0.15 eV, 16% of their mean size (0.15 eV without RPBE)"}, "top_above_the_free_molecule_eV": {"rev-vdW-DF2": -4.64, "r²SCAN+rVV10": -4.73, "optB88-vdW": -4.93, "RPBE": -2.07, "range": "2.86 eV, 70% of their mean size (0.29 eV without RPBE)", "signs": "agree"}, "reaction_energy_eV": {"rev-vdW-DF2": -0.29, "r²SCAN+rVV10": -0.39, "optB88-vdW": -0.34, "RPBE": -0.33, "range": "0.10 eV, 30% of their mean size (0.10 eV without RPBE)", "signs": "agree"}, "rates": {"about": "By transition-state theory, at kT/h over the highest in free energy of the top and the two sides, with no tunnelling, diffusion or count of equivalent paths. Where two fragments meet, a constant is per site, and is to be multiplied by both coverages. The adsorbate's atoms vibrate harmonically on a rigid slab, with imaginary modes and those under 50 cm⁻¹ raised to that, which understates the entropy of what is loosely bound.", "°C": [200, 300, 400], "forward": {"rev-vdW-DF2_zero_point_change_to_the_top_eV": -0.17, "rev-vdW-DF2_prefactor_over_the_top_at_300_°C_per_s": "1.2e+12", "log10_rate_constant_per_s": {"rev-vdW-DF2": [4.7, 6.0, 7.0], "r²SCAN+rVV10": [3.5, 5.0, 6.1], "optB88-vdW": [5.0, 6.3, 7.2], "RPBE": [3.5, 5.0, 6.1], "range": [1.5, 1.3, 1.1], "range_without_RPBE": [1.5, 1.3, 1.1]}}, "backward": {"rev-vdW-DF2_zero_point_change_to_the_top_eV": -0.06, "rev-vdW-DF2_prefactor_over_the_top_at_300_°C_per_s": "4.7e+12", "log10_rate_constant_per_s": {"rev-vdW-DF2": [0.9, 3.0, 4.5], "r²SCAN+rVV10": [-1.3, 1.1, 2.9], "optB88-vdW": [0.7, 2.8, 4.3], "RPBE": [-0.8, 1.6, 3.3], "range": [2.2, 1.9, 1.6], "range_without_RPBE": [2.2, 1.9, 1.6]}}, "from_the_gas": {"about": "Of an ideal gas that is trapped at every collision, and then either leaves or takes this step, on 15 sites a nm².", "collisions_per_site_and_s_at_10_Pa": [5000.0, 4600.0, 4200.0], "log10_chance_per_collision": {"rev-vdW-DF2": [0.0, 0.0, 0.0], "r²SCAN+rVV10": [0.0, 0.0, 0.0], "optB88-vdW": [0.0, 0.0, 0.0], "RPBE": [0.0, 0.0, 0.0], "range": [0.0, 0.0, 0.0], "range_without_RPBE": [0.0, 0.0, 0.0]}}}, "in_rev-vdW-DF2": {"apart": {"Ni(acac)2*": "Ni to 4 Al and 1 Ni; O to 1 Al (×3); C to 1 Al (×2); O to 2 Al", "Ni(CH3C(O)CHC(CH2)O)(acac)*": "Ni to 4 Al; C to 1 Al (×3); O to 1 Al (×2); O to 2 Al", "H*": "H to 1 Al"}, "along_the_path": {"before": {"eV_against_the_top_on_the_structures_mesh": -0.76, "parting_C16–H18_Å": 1.11, "bonded": "Ni to 4 Al and 1 Ni; O to 1 Al (×3); C to 1 Al (×2); O to 2 Al"}, "top": {"eV_against_the_top_on_the_structures_mesh": 0.0, "parting_C16–H18_Å": 1.65, "bonded": "Ni to 4 Al and 1 Ni; O to 1 Al (×3); H to 1 Al; C to 1 Al (×2); O to 2 Al"}, "after": {"eV_against_the_top_on_the_structures_mesh": -0.49, "parting_C16–H18_Å": 3.04, "bonded": "Ni to 4 Al and 1 Ni; O to 1 Al (×3); H to 1 Al; C to 1 Al (×2); O to 2 Al"}}, "at_the_top": {"bonds_to_the_slab_Å": {"Ni1–Al(s)": [2.29, 2.3, 2.48, 2.57], "Ni1–Ni(s)": [2.61], "O7–Al(s)": [1.8], "O15–Al(s)": [1.91], "H18–Al(s)": [1.76], "O21–Al(s)": [1.89], "C22–Al(s)": [2.15], "C24–Al(s)": [2.06], "O29–Al(s)": [1.82, 1.89]}, "own_bonds_Å": {"C2–C6": 1.5, "C6–O7": 1.29, "C6–C8": 1.4, "C8–C10": 1.4, "C10–C11": 1.5, "Ni1–O15": 2.1, "C10–O15": 1.3, "C16–C20": 1.39, "Ni1–O21": 2.07, "C20–O21": 1.35, "C20–C22": 1.46, "C22–C24": 1.53, "C24–C25": 1.52, "C24–O29": 1.49}, "bader_charge_e": -5.35, "bader_charges_e": {"Ni1": -0.98, "C2": 0.01, "C6": 0.74, "O7": -1.38, "C8": -0.03, "C10": 0.7, "C11": 0.01, "O15": -1.31, "C16": -0.06, "C20": 0.55, "O21": -1.29, "C22": -0.48, "C24": -0.18, "C25": 0.02, "O29": -1.44}, "work_function_eV": {"clean": 3.88, "with_it": 3.39}, "d_band_centre_of_the_bonded_atoms_when_clean_eV": -2.15, "largest_move_of_a_slab_atom_Å": 0.44, "wavenumbers_cm-1": "921i 32 49 73 96 119 133 138 139 145 149 155 161 175 184 192 204 214 232 259 270 280 294 307 363 369 449 462 487 498 508 510 555 555 611 629 632 729 765 784 790 813 882 903 920 940 942 969 994 995 1003 1011 1015 1069 1092 1110 1184 1236 1257 1263 1340 1341 1342 1355 1363 1402 1411 1416 1419 1428 1430 1478 1482 1524 2892 2916 2927 2953 2971 2982 2986 2994 3033 3046 3047 3108 3140", "structure_Å": "Ni1 0.00 0.00 1.31; C2 -0.33 -5.82 3.76; H3 -0.19 -5.76 4.84; H4 0.59 -6.24 3.30; H5 -1.14 -6.53 3.53; C6 -0.62 -4.50 3.14; O7 -0.87 -4.49 1.87; C8 -0.62 -3.31 3.88; H9 -0.46 -3.39 4.95; C10 -0.74 -2.01 3.36; C11 -0.61 -0.84 4.28; H12 -1.27 -0.03 3.95; H13 0.43 -0.45 4.24; H14 -0.83 -1.10 5.32; O15 -0.91 -1.72 2.11; C16 3.26 0.64 3.16; H17 2.39 1.22 3.49; H18 3.59 1.65 1.91; H19 4.19 0.79 3.71; C20 3.04 -0.54 2.47; O21 1.82 -0.76 1.94; C22 4.14 -1.37 1.96; H23 5.07 -1.20 2.52; C24 3.93 -2.85 1.69; C25 3.79 -3.68 2.96; H26 3.59 -4.74 2.72; H27 2.97 -3.30 3.59; H28 4.73 -3.64 3.54; O29 2.65 -2.97 0.95; Ni(s) 0.09 -0.33 -1.28; Al(s) -1.71 0.83 0.02; Al(s) 1.79 -1.47 0.19; Al(s) 0.97 1.59 -0.03; Al(s) -1.13 -1.93 0.22; Al(s) -0.51 -4.76 0.13; Al(s) 3.86 2.02 0.21; Al(s) 4.63 -0.59 0.01; Al(s) 5.05 -3.55 0.11; Al(s) 2.14 -4.33 -0.14"}}, "notes": ["Whatever has over nine atoms other than H is in a wider cell than the rest. Each energy is taken against its own cell's clean slab."], "doubts": ["Some of these results are doubtful; see the notes after them."], "notes_on_the_results": {"doubts": ["Ni(CH3C(O)CHC(CH2)O)(acac)* is 0.20 eV higher in rev-vdW-DF2 in the lowest pose found with no bond past the usual limit."]}, "run_times": ["a search for a fragment's poses with the learned potential PET-MAD (173 atoms): 3,111 s on 16 vCPUs (AMD EPYC).", "a search for a step's saddles with the learned potential PET-MAD (173 atoms): 5,484 s on 16 vCPUs (Intel Xeon).", "rev-vdW-DF2 search for a saddle and its ends in our DFT code, with the learned potential PET-MAD choosing the steps, 2 runs (173 atoms): 1,264 to 1,498 s each on 16 vCPUs (AMD EPYC).", "rev-vdW-DF2 relaxation of a slab in our DFT code (144 atoms): 128 s on 16 vCPUs (Intel Xeon).", "rev-vdW-DF2 single point on a slab in our DFT code, with a search for lower electronic states, 2 runs (144 atoms): 99 to 707 s each on 16 vCPUs (AMD EPYC, Intel Xeon).", "r²SCAN+rVV10 single point on a slab in our DFT code, with a search for lower electronic states, 2 runs (144 to 173 atoms): 380 to 618 s each on 16 vCPUs (Intel Xeon).", "optB88-vdW single point on a slab in our DFT code, with a search for lower electronic states, 2 runs (144 to 173 atoms): 102 to 110 s each on 16 vCPUs (AMD EPYC).", "RPBE single point on a slab in our DFT code, with a search for lower electronic states, 2 runs (144 to 173 atoms): 76 to 108 s each on 16 vCPUs (AMD EPYC).", "searches for saddles and their ends with a learned potential, and not DFT (173 atoms): 17 s on one shared H100.", "a run of our DFT code that needed more memory (173 atoms): 363 s on 16 vCPUs (Intel Xeon).", "rev-vdW-DF2 single point on a slab in our DFT code, with a search for lower electronic states (173 atoms): 307 s on 32 vCPUs (AMD EPYC).", "rev-vdW-DF2 force constants of an adsorbate by finite differences in our DFT code, 5 runs (173 atoms): 1,077 to 3,518 s each on 16 vCPUs (AMD EPYC, Intel Xeon)."]}